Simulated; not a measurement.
{"property": "XPS core-level shifts at a defect", "host": "cuprite Cu₂O", "formula": "Cu2O", "space_group": "Pn-3m", "defect": "N on a site of O", "symbol": "N_O(-1)", "charge": -1, "series": ["Core-level shifts of the host's atoms around a guest on a site of O in cuprite Cu₂O"], "method": "Every value is calculated by DFT, and not measured, in the plane-wave PAW program VASP 6.6.1. The cell has 120 sites, on a lattice from r²SCAN in our DFT code, with one mean-value k-point, a cutoff of 410 eV, a finer grid for the density than usual and the PAW files Cu, N and O. The start is the lowest state of this charge in an earlier search of many sites, shapes and spins, in r²SCAN and HSE06. Its relaxation is in the meta-GGA r²SCAN, as a closed shell. That state's bonds, charges and core levels are used to choose at most three atoms, within 5.5 Å of the defect. On that structure, r²SCAN, the screened hybrid HSE06 and the GGA PBEsol give each one's binding energy as the difference of two total energies (ΔSCF), without and with a whole core hole. Its electron leaves the cell, the valence electrons relax, and the atoms and the other core electrons are held. The hole has no spin, and there is no spin–orbit coupling. Such an energy holds a constant of the PAW file, so only its shift is given, from a reference in the same supercell. Our own code aligns each cell with the perfect one by its far atoms' core levels, and takes out the potential of a charged defect's images, as Kumagai and Oba's point charges (Phys. Rev. B 89, 195205) in the crystal's calculated static permittivity. Bader charges are from critic2, with the smooth valence density summed in the whole density's basins, so they can differ from all-electron ones. The warm-ups start from neutral atoms' density, which in a charged cell draws a harmless warning from VASP's mixer (BRMIX).", "definitions": "A positive shift is to a higher binding energy. It's that between two peaks of one sample, with one Fermi level, in the limit of few defects. A defect that moves the Fermi level also moves all the peaks together, which isn't counted. A charged defect's own potential is counted, with no screening by free carriers or by a nearby defect of the other sign. The initial-state part is from the Kohn–Sham core level in the ground state, and the screening part is the rest, which is negative where the electrons screen the hole better than at the reference. The final state is the one that an SCF with a closed shell reached, and there are no satellites, widths or intensities. Few atoms lie beside a dilute defect, so a shift doesn't show that its peak could be seen. A small v is a vacancy.", "lab_check": "This method missed its lab check, whose mark was a mean miss of 25%. On 36 shifts of a host's atom with one or two known bonds changed, r²SCAN's mean miss was 0.63 eV, or 56% of the measured shifts' mean size (59% in HSE06 and 52% in PBEsol). Of the 34 that were measured at 0.3 eV or more, it gave 33 the right sign and 1 almost no shift, but it gave the smaller shift of Si–H in silicon the wrong sign. All are lines of O, C, Si, Ge or As, so no metal's line was checked, and none was measured at a lone defect in a bulk crystal. They are of the same bond at a surface, at an interface or in a film, where its strain, screening and charge differ. Our shift was too large in 13 of the 14 where our defect was charged (mostly O–H), and too small in 15 of the 22 where it was neutral. On 6 shifts between two forms of a guest, mostly in heavily doped or implanted samples, r²SCAN's mean miss was 2.55 eV (89%), with every sign right. Most of that miss is from two shifts in SiO₂ between forms of opposite charge, which it made about 2.5 times too large.", "known_error": "In our tests in r²SCAN, a cell about twice as large moved 35 shifts at 16 charged defects by a mean 0.02 eV (1.5% of their mean size) and at most 0.08, and 12 shifts at 6 neutral ones by a mean 0.04 eV (6%) and at most 0.15, at a deep defect in silicon. A cutoff of 600 eV with harder PAW files for the light elements moved 20 shifts by a mean 0.01 eV (0.7%). Like atoms' core levels in the perfect cells differ by up to 0.04 eV, and mostly by under 0.01, so a shift of under 0.1 eV means little. Searching 61 defects again, with three times the random moves, found a lower state at 7 of their 183 stable charges (4%).", "notes": ["N's own line isn't given, as this defect is the reference for N's other forms in this crystal."], "lines": [{"line": "Cu 2p", "atom": "Cu4", "which": "the Cu whose bonds the defect changes most, or one of several such, which is on or near a site of its own, 1.8 Å from the nearest part of the defect", "neighbours_in_r²SCAN": "1 N at 1.81 Å and 1 O at 1.87 Å", "Bader_charge_in_r²SCAN_e": 0.47, "against": "the line of Cu in the perfect crystal", "shift_eV": {"r²SCAN": -0.64, "HSE06": -0.78, "PBEsol": -0.59}, "agreement_between_methods": "The three methods agree on the sign. They span 0.19 eV, or 28% of their mean size.", "parts_in_r²SCAN_eV": {"initial_state": -0.52, "screening": -0.12}, "alignment_and_images_included_in_r²SCAN_eV": -0.45, "reference_sites_in_r²SCAN": [{"neighbours": "2 O at 1.84 Å", "Bader_charge_e": 0.55}]}, {"line": "O 1s", "atom": "O17", "which": "of the O at and around the defect, the one with the largest initial-state shift, which is on or near a site of its own, 3.7 Å from the nearest part of the defect", "neighbours_in_r²SCAN": "4 Cu at 1.83 to 1.87 Å", "Bader_charge_in_r²SCAN_e": -1.11, "against": "the line of O in the perfect crystal", "shift_eV": {"r²SCAN": -0.57, "HSE06": -0.59, "PBEsol": -0.56}, "agreement_between_methods": "The three methods agree on the sign. They span 0.03 eV, or 5% of their mean size.", "parts_in_r²SCAN_eV": {"initial_state": -0.57, "screening": 0.0}, "alignment_and_images_included_in_r²SCAN_eV": -0.42, "reference_sites_in_r²SCAN": [{"neighbours": "4 Cu at 1.84 Å", "Bader_charge_e": -1.1}]}], "structure_in_r²SCAN": {"shape": "One N lies on a 4-fold site of O, with 4 Cu at 1.81 Å.", "largest_force_eV_per_Å": 0.03, "triplet_above_the_closed_shell_at_this_structure_and_k_point_eV": 0.93, "nearest_and_most_shifted_atoms": {"columns": "atom, x, y and z (Å from the defect's middle), Bader charge (e), and initial-state shift (eV; Cu 2p and O 1s) from its own site in the perfect crystal, or for one of the defect's own atoms from its reference", "rows": ["N1 0.000 0.000 0.000 -1.17 –", "Cu2 1.043 -1.046 -1.042 +0.47 -0.52", "Cu3 -1.041 1.042 -1.047 +0.47 -0.51", "Cu4 1.043 1.045 1.043 +0.47 -0.52", "Cu5 -1.041 -1.044 1.046 +0.47 -0.51", "Cu6 -1.060 3.172 1.067 +0.54 -0.58", "Cu7 -1.060 -3.173 -1.066 +0.55 -0.58", "Cu8 1.065 3.175 -1.062 +0.54 -0.59", "Cu9 -3.175 -1.062 -1.065 +0.55 -0.60", "Cu10 1.065 -3.176 1.061 +0.54 -0.59", "Cu11 -3.176 1.061 1.067 +0.54 -0.60", "Cu12 1.064 -1.067 3.175 +0.55 -0.60", "Cu13 3.176 1.065 -1.064 +0.55 -0.58", "Cu14 3.176 -1.067 1.062 +0.55 -0.58", "Cu15 1.064 1.067 -3.176 +0.54 -0.60", "Cu16 -1.065 -1.061 -3.179 +0.55 -0.58", "O17 -2.116 -2.118 2.131 -1.11 -0.57"]}, "primitive_cell_Å": ["4.2470 0.0000 0.0000", "0.0000 4.2470 0.0000", "0.0000 0.0000 4.2470"], "supercell_matrix": [[-2, 1, 2], [2, -2, 1], [2, 1, 2]], "nearest_image_Å": 12.7}, "run_times": ["r²SCAN relaxation in VASP, with core levels and a triplet's single point (120 atoms): 1,066 s on 16 vCPUs (AMD EPYC).", "r²SCAN relaxation of the perfect cell in VASP, with core levels (120 atoms): 454 s on 16 vCPUs (AMD EPYC).", "r²SCAN single point in VASP, and its Bader charges in critic2, 2 runs (120 atoms): 458 to 588 s each on 16 vCPUs (AMD EPYC, Intel Xeon).", "r²SCAN single points without a core hole and with each, in VASP, from a semilocal warm-up, 3 runs (120 atoms): 741 to 945 s each on 16 vCPUs (AMD EPYC, Intel Xeon).", "HSE06 single point without a core hole, in VASP, from a semilocal warm-up, 2 runs (120 atoms): 1,584 to 2,066 s each on 16 vCPUs (AMD EPYC, Intel Xeon).", "HSE06 single point with a core hole, in VASP, from a semilocal warm-up, 4 runs (120 atoms): 1,105 to 2,310 s each on 16 vCPUs (AMD EPYC, Intel Xeon).", "PBEsol single points without a core hole and with each, in VASP, from a semilocal warm-up, 3 runs (120 atoms): 308 to 650 s each on 16 vCPUs (AMD EPYC).", "PBEsol single point without a core hole, in VASP, from a semilocal warm-up (120 atoms): 175 s on 16 vCPUs (AMD EPYC)."]}